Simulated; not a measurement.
{"formula": "HfNb", "space_group": "P2_1/m", "property": "Bader charges", "method": {"name": "r²SCAN, with Bader's analysis of the density", "program": "our DFT code", "known_error": "In our tests on over 100 crystals, our DFT code's and VASP's mean charges of an element differed by 0.01 e in the median, and by about 0.3 e at most, in perchlorates, where our DFT code's match a calculation with all the electrons."}, "notes": ["A Bader charge is not an oxidation state: in a salt it's usually smaller, and in an alloy it also counts how the atoms share the space.", "Our own script averages the atoms' charges, and gives any maximum of the density on a bond between two like atoms of a non-metal or metalloid to those atoms.", "Electrons between the atoms, as in an electride, count as an atom's unless the density has a maximum there.", "The values leave out spin–orbit coupling."], "values": {"mean_charges_e": {"Hf": 0.48, "Nb": -0.48}, "mean_basin_volumes_Å3": {"Hf": 18.8, "Nb": 21.3}}, "structure": {"cell": {"a": 3.025, "b": 4.684, "c": 5.799, "beta": 102.59}, "sites": [["Hf", "2e", 0.1632, 0.25, 0.3626], ["Nb", "2e", 0.5738, 0.25, 0.8863]], "relaxed_in": "r²SCAN", "starting_structure": "a calculated one from the Alexandria database"}, "ground_state": {"method": "r²SCAN", "program": "our DFT code", "energy_above_hull_meV_per_atom": 72, "magnetic_order": "none"}, "notes_on_the_results": {"notes": ["The remaining notes are on the crystal's structure and ground state.", "Another structure of this formula, one from Alexandria in space group Imma, lies 22 meV per atom below the crystal."]}, "run_times": {"this_property": ["Our DFT code, r²SCAN single point with Bader charges (4 atoms, 2,640 k-points): 19 s on 16 vCPUs (Intel Xeon)."]}}